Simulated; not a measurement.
{"formula": "La3Cu2Al3", "space_group": "Cmcm", "property": "Bader charges", "method": {"name": "r²SCAN, with Bader's analysis of the density", "program": "our DFT code", "known_error": "In our tests on over 100 crystals, our DFT code's and VASP's mean charges of an element differed by 0.01 e in the median, and by about 0.3 e at most, in perchlorates, where our DFT code's match a calculation with all the electrons."}, "notes": ["Sites are numbered by element in the order of the structure's list, and are given only where an element's atoms differ by 0.05 e or more.", "A Bader charge is not an oxidation state: in a salt it's usually smaller, and in an alloy it also counts how the atoms share the space.", "Our own script averages the atoms' charges, and gives any maximum of the density on a bond between two like atoms of a non-metal or metalloid to those atoms.", "Electrons between the atoms, as in an electride, count as an atom's unless the density has a maximum there."], "structure": {"cell": {"a": 4.661, "b": 10.403, "c": 15.209}, "sites": [["La", "4c", 0, 0.0844, 0.25], ["La", "8f", 0, 0.4039, 0.1128], ["Cu", "8f", 0, 0.3013, 0.5937], ["Al", "4c", 0, 0.781, 0.25], ["Al", "8f", 0, 0.1223, 0.0326]], "relaxed_in": "r²SCAN", "starting_structure": "a calculated one from the Alexandria database"}, "values": {"mean_charges_e": {"La": 1.15, "Cu": -1.37, "Al": -0.23}, "charges_of_unlike_sites_e": {"La1": 1.0, "La2": 1.22, "Al1": -0.53, "Al2": -0.08}, "mean_basin_volumes_Å3": {"La": 25.0, "Cu": 22.7, "Al": 21.3}}, "ground_state": {"method": "r²SCAN", "program": "our DFT code", "energy_above_hull_meV_per_atom": 41, "magnetic_order": "none"}, "run_times": {"this_property": ["Our DFT code, r²SCAN single point with Bader charges (16 atoms, 288 k-points): 24 s on 16 vCPUs (AMD EPYC)."]}}